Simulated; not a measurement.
{"material": "amorphous Sb₃₃Ge₃₁Se₃₆", "nominal_atomic_percent": {"Ge": 31.0, "Sb": 33.0, "Se": 36.0}, "how_its_cells_were_made": "A learned potential (a NEP) cooled 6 melts of about 100 atoms (starting temperature 1200 K) at 0.7 K/ps, under 0.3 GPa, and another, PET-MAD, annealed them. VASP, in r²SCAN+rVV10 without spin, then relaxed each glass's atoms and volume at 0 K. The melts were cooled under a load, which was chosen to bring six trial glasses near their measured densities. So fast a quench leaves more disorder than a real glass has, and the composition may really crystallise or unmix.", "cell": "Number 3 of 6. One cell's values scatter about the glass's.", "atoms_in_the_cell": {"Ge": 30, "Sb": 32, "Se": 35}, "structure": {"method": "A learned potential's quench, last relaxed in r²SCAN+rVV10 by our DFT code.", "cubic_cell_side_angstrom": 13.928, "positions_angstrom": {"Ge": [[9.49, 0.61, 11.86], [13.08, 10.48, 5.45], [1.88, 6.68, 4.24], [12.67, 4.89, 3.39], [13.27, 12.32, 0.08], [6.01, 3.11, 6.23], [6.92, 6.66, 12.46], [13.0, 5.44, 11.63], [13.52, 11.54, 8.47], [1.22, 4.65, 9.1], [10.72, 11.09, 4.49], [7.57, 7.51, 4.71], [10.37, 1.43, 0.22], [10.45, 0.26, 9.49], [3.74, 2.48, 7.22], [6.31, 13.55, 7.81], [1.85, 1.37, 4.65], [6.72, 2.97, 9.83], [2.77, 0.34, 8.05], [9.8, 3.57, 1.51], [3.33, 10.63, 13.83], [7.42, 9.81, 0.0], [10.97, 6.96, 6.38], [7.04, 5.43, 6.01], [10.74, 7.68, 11.66], [11.16, 11.15, 13.11], [9.41, 9.64, 2.82], [13.23, 2.81, 9.62], [5.73, 8.95, 3.7], [3.64, 7.76, 11.38]], "Sb": [[3.67, 2.01, 2.76], [5.51, 12.89, 5.33], [2.63, 12.86, 5.63], [9.29, 13.82, 2.15], [5.06, 5.41, 10.95], [9.09, 6.91, 2.6], [9.67, 2.22, 3.95], [6.45, 2.03, 3.82], [4.06, 4.83, 2.08], [3.65, 11.95, 2.19], [2.13, 11.06, 9.22], [1.4, 8.35, 10.0], [0.8, 12.46, 2.4], [2.51, 9.04, 3.37], [12.25, 2.94, 5.21], [1.5, 11.85, 12.25], [9.86, 11.9, 8.04], [12.57, 12.95, 10.55], [3.0, 7.98, 0.11], [2.55, 7.0, 7.66], [0.32, 8.91, 13.43], [4.63, 0.26, 0.67], [2.66, 0.61, 12.52], [5.49, 10.11, 6.2], [8.96, 4.96, 12.82], [8.74, 6.57, 8.83], [7.01, 2.94, 13.76], [2.62, 9.67, 6.3], [1.08, 1.58, 0.76], [5.34, 9.68, 10.5], [7.87, 1.76, 7.64], [13.83, 9.61, 2.4]], "Se": [[1.82, 3.33, 6.01], [11.46, 12.57, 2.67], [4.1, 5.8, 4.55], [7.11, 1.22, 11.6], [9.22, 12.68, 5.64], [13.59, 1.43, 3.62], [11.65, 9.91, 11.12], [5.4, 11.19, 12.7], [6.26, 6.55, 8.07], [0.87, 5.5, 2.45], [12.03, 3.3, 11.7], [3.21, 3.26, 9.45], [12.13, 4.03, 1.28], [12.06, 6.56, 9.77], [9.39, 4.93, 6.68], [11.45, 7.01, 3.87], [12.44, 6.85, 13.5], [9.11, 8.6, 6.24], [12.74, 0.74, 13.52], [12.68, 9.43, 7.68], [7.67, 8.54, 11.07], [0.51, 0.73, 9.98], [7.48, 11.77, 8.95], [11.36, 2.09, 8.27], [6.63, 4.44, 2.49], [4.62, 3.79, 13.06], [10.45, 9.35, 0.62], [6.35, 7.61, 0.68], [8.88, 4.25, 10.23], [7.23, 10.72, 2.46], [9.05, 12.27, 12.68], [13.3, 12.77, 6.43], [4.63, 13.63, 9.48], [1.38, 5.16, 11.55], [0.44, 6.62, 6.12]]}}, "density": {"method": "The volume that VASP's r²SCAN+rVV10 gave after the learned potential's quench.", "known_error": "It was about 4% under the measured density in 32 chalcogenide glasses and films.", "g_per_cm3": 5.43}, "thermal_conductivity": {"method": "Calculated by the harmonic theory of Allen and Feldman, in r²SCAN+rVV10 without spin, by our plane-wave PAW DFT code. That relaxed the cell's atoms again at its volume, to 0.003 eV/Å, and found its force constants by perturbation theory, at 300 eV and Γ. They were interpolated to 4×4×4 wavevectors. The long-ranged forces of the Born charges are left out in this cell, where the filled and empty levels at that k-point, which may be a defect's, lie within 0.5 eV, and the levels there are smeared by 0.05 eV. A mode's diffusivity sums its couplings to the others by the heat flux, and we gave that sum's delta function a Gaussian's standard deviation of 0.38 meV, which is four spacings of the lower half of the modes. The modes have Bose–Einstein statistics, and the structure is frozen at every temperature. Anharmonicity, the long free paths of sound waves, any electrons' heat and a film's interfaces are left out.", "known_error": "It usually reads low, and it failed its check on changes. For about 35 chalcogenide glasses and films at room temperature, it gave a median of about 0.75 of the measured value, and 0.6 to 1.15 for eight in ten. Most bulk selenides read about 0.7, as did Ge₂Sb₂Te₅, the best-measured film, while one laboratory's films and two Te-rich glasses mostly read high. It followed the changes among bulk Ge–Ga–Se glasses, but among like tellurides it did worse than assuming none. Other temperatures are unchecked, and many such glasses soften or crystallise below 600 K.", "at_300_k_w_per_m_k": 0.173, "along_x_y_and_z_at_300_k_w_per_m_k": [0.165, 0.181, 0.173], "by_temperature_w_per_m_k": {"100 K": 0.159, "150 K": 0.167, "200 K": 0.17, "250 K": 0.172, "300 K": 0.173, "400 K": 0.174, "500 K": 0.174, "600 K": 0.174}}, "run_times": ["r²SCAN+rVV10 relaxation, perturbation theory and Allen–Feldman sums in our DFT code (97 atoms): 931 s on 16 vCPUs (AMD EPYC)."]}